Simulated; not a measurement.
{"formula": "CuMoF6", "space_group": "P-1", "property": "phonon spectrum", "method": {"name": "harmonic phonons by finite displacements in r²SCAN+U", "program": "The DFT code for the forces and phonopy 4.13 for the interpolation, with our own scripts for the force constants and sums", "known_error": "In our tests of r²SCAN on magnetic insulators, mostly with a U, the highest optical frequency at Γ, without any longitudinal shift, was typically 1% from the measured one and at worst 35% (17 crystals), and the entropy, which lacks the spins' part, up to 22% too low (4)."}, "notes": ["The force constants are from frozen waves at 8 distinct wavevectors, on a superlattice that is at least 9 Å across.", "The LO–TO splitting is from Born charges and ε∞ found by perturbation theory with PBEsol+U, on the crystal as relaxed in PBEsol+U, with a U of 7 eV on Cu and 4.38 eV on Mo, so the longitudinal modes and the highest frequency are less sure than the rest.", "The optical frequencies at Γ are without the shift of the longitudinal modes.", "The sums over the modes are given whether or not the crystal survives to each temperature, and leave out anharmonicity, thermal expansion and the spins' part.", "The forces are those of its calculated ferrimagnetic order at 0 K.", "An instability between the calculated wavevectors could be missed, as could a weak one to a uniform strain.", "The Debye temperature is that of a Debye spectrum with the same mean frequency, and can lie far from the usual one, which rests on the sound waves.", "The dispersion's lines are in the reciprocal axes of the conventional cell, and run from Γ up to the wave that doubles the primitive cell. A point with * is interpolated, which is least sure for the lowest branches, and can make a real mode imaginary. At ζ = 0 the longitudinal modes have their shift for that direction. On a superlattice under 10 Å across, a low mode with * can be off by half or more, as one was in our test of HfVGe. Here the interpolation may well make the lowest modes too soft.", "Wavevectors q are in the reciprocal axes of the conventional cell.", "The remaining notes are on the crystal's structure and ground state.", "The gap in r²SCAN+U may be too narrow, but a U on Mo or W can also open a gap in a crystal that is really a metal.", "r²SCAN+U can choose the wrong magnetic order, or give one to a crystal that really has none."], "caution": "Some of these results are doubtful; see the notes after them.", "structure": {"cell": {"a": 4.937, "b": 5.078, "c": 5.443, "alpha": 62.43, "beta": 88.78, "gamma": 61.73}, "sites": [["Cu", "1a", 0, 0, 0], ["Mo", "1f", 0.5, 0, 0.5], ["F", "2i", 0.1234, 0.1227, 0.2601], ["F", "2i", 0.2405, 0.1438, 0.7559], ["F", "2i", 0.4113, 0.4669, 0.2615]], "relaxed_in": "r²SCAN+U (U = 2.7 eV on Mo)", "starting_structure": "a calculated one from the Materials Project"}, "values": {"has_imaginary_modes": false, "highest_frequency_cm-1": 672, "optical_frequencies_at_gamma_cm-1": [114, 136, 136, 153, 176, 188, 208, 211, 221, 240, 258, 261, 295, 333, 401, 462, 512, 524, 527, 556, 603], "highest_longitudinal_frequency_at_gamma_cm-1": 672, "frequencies_at_zone_boundary_cm-1": {"q = (0, 1/2, 0)": [44, 59, 103, 110, 120, 136, 148, 163, 186, 196, 224, 226, 236, 256, 269, 296, 336, 415, 479, 525, 534, 560, 593, 597], "q = (0, 0, 1/2)": [45, 96, 98, 108, 141, 153, 154, 168, 174, 188, 198, 218, 258, 269, 271, 306, 345, 354, 459, 516, 525, 550, 605, 631], "q = (1/2, 1/2, 1/2)": [59, 78, 97, 104, 129, 136, 155, 179, 182, 196, 200, 229, 231, 256, 269, 284, 355, 415, 508, 526, 546, 559, 573, 582], "q = (0, 1/2, 1/2)": [63, 89, 93, 123, 138, 141, 152, 164, 168, 196, 205, 218, 236, 272, 278, 306, 349, 357, 467, 517, 524, 550, 606, 612], "q = (1/2, 0, 0)": [63, 93, 103, 122, 129, 134, 150, 160, 182, 207, 213, 219, 241, 251, 284, 296, 353, 358, 472, 517, 530, 551, 607, 608], "q = (1/2, 1/2, 0)": [65, 77, 105, 108, 118, 120, 156, 163, 180, 189, 209, 216, 237, 248, 305, 306, 337, 368, 468, 518, 524, 545, 610, 627], "q = (1/2, 0, 1/2)": [78, 84, 99, 110, 127, 138, 150, 151, 179, 188, 203, 209, 243, 250, 269, 290, 346, 432, 475, 528, 536, 536, 576, 607]}, "dispersion_cm-1": {"(ζ, 0, 0)": {"ζ = 0": [0, 0, 0, 114, 136, 137, 157, 184, 208, 208, 212, 223, 240, 259, 275, 295, 334, 402, 462, 512, 524, 552, 603, 637], "ζ = 1/8*": [22, 31, 34, 116, 134, 137, 159, 182, 197, 209, 216, 220, 243, 256, 277, 298, 332, 397, 464, 512, 526, 551, 603, 633], "ζ = 1/4*": [43, 60, 66, 122, 131, 134, 160, 175, 188, 207, 214, 220, 240, 256, 278, 304, 330, 386, 467, 513, 530, 550, 604, 625], "ζ = 3/8*": [58, 82, 93, 121, 129, 136, 154, 164, 183, 207, 213, 220, 237, 256, 280, 302, 340, 372, 471, 515, 531, 550, 605, 614], "ζ = 1/2": [63, 93, 103, 122, 129, 134, 150, 160, 182, 207, 213, 219, 241, 251, 284, 296, 353, 358, 472, 517, 530, 551, 607, 608]}, "(0, ζ, 0)": {"ζ = 0": [0, 0, 0, 114, 136, 137, 167, 184, 205, 208, 214, 230, 240, 259, 263, 295, 336, 408, 462, 512, 525, 527, 603, 669], "ζ = 1/8*": [7, 19, 39, 116, 126, 148, 166, 176, 201, 211, 214, 227, 240, 250, 268, 295, 336, 409, 466, 515, 525, 528, 602, 662], "ζ = 1/4*": [24, 37, 75, 116, 123, 146, 155, 179, 195, 197, 212, 226, 239, 252, 269, 296, 337, 411, 474, 523, 526, 532, 600, 643], "ζ = 3/8*": [39, 52, 103, 109, 119, 134, 160, 166, 185, 196, 216, 230, 235, 257, 268, 296, 336, 413, 478, 525, 531, 547, 595, 616], "ζ = 1/2": [44, 59, 103, 110, 120, 136, 148, 163, 186, 196, 224, 226, 236, 256, 269, 296, 336, 415, 479, 525, 534, 560, 593, 597]}, "(0, 0, ζ)": {"ζ = 0": [0, 0, 0, 114, 136, 138, 163, 185, 193, 208, 221, 229, 240, 259, 262, 295, 334, 401, 462, 512, 527, 540, 603, 649], "ζ = 1/8*": [17, 30, 40, 115, 131, 139, 163, 186, 192, 205, 213, 227, 246, 260, 264, 299, 331, 397, 462, 509, 532, 539, 603, 647], "ζ = 1/4*": [31, 58, 79, 112, 125, 142, 164, 186, 189, 196, 202, 222, 256, 260, 267, 311, 322, 386, 462, 508, 534, 542, 603, 641], "ζ = 3/8*": [41, 82, 100, 117, 118, 148, 164, 177, 179, 188, 200, 219, 259, 266, 269, 311, 329, 369, 460, 511, 529, 548, 604, 634], "ζ = 1/2": [45, 96, 98, 108, 141, 153, 154, 168, 174, 188, 198, 218, 258, 269, 271, 306, 345, 354, 459, 516, 525, 550, 605, 631]}}, "density_of_states": {"bin_width_cm-1": 40, "percent_of_modes": [1, 6, 10, 12, 13, 11, 9, 5, 4, 2, 2, 3, 4, 9, 4, 5, 0]}, "mean_frequency_cm-1": 284, "mean_frequency_by_element_cm-1": {"Cu": 204, "Mo": 255, "F": 302}, "debye_temperature_of_the_mean_frequency_K": 545, "widest_gap_cm-1": 26, "branch_groups": [{"branches": 18, "range_cm-1": [0, 432], "kinetic_energy_percent": {"F": 71, "Cu": 16, "Mo": 13}}, {"branches": 6, "range_cm-1": [458, 672], "kinetic_energy_percent": {"F": 86, "Mo": 12}}], "zero_point_energy_meV_per_atom": 52.8, "vibrational_free_energy_meV_per_atom": {"50 K": 52, "100 K": 50, "200 K": 37, "298 K": 16, "600 K": -88, "1000 K": -283}, "vibrational_entropy_J_per_K_mol_atoms": {"50 K": 2.2, "100 K": 7.2, "200 K": 17.0, "298 K": 24.7, "600 K": 40.4, "1000 K": 52.8}, "isochoric_heat_capacity_J_per_K_mol_atoms": {"50 K": 4.3, "100 K": 10.6, "200 K": 17.6, "298 K": 20.8, "600 K": 23.7, "1000 K": 24.5}, "isochoric_specific_heat_at_298_K_J_per_g_K": 0.607, "mean_on_site_force_constant_N_per_m": {"Cu": 211, "Mo": 569, "F": 136}, "rms_displacement_along_one_axis_at_298_K_Å": null, "rms_displacement_along_one_axis_at_0_K_Å": null, "rms_displacement_by_axis_at_298_K_Å": null}, "ground_state": {"method": "r²SCAN+U", "program": "dft", "energy_above_hull_meV_per_atom": 0, "magnetic_order": "ferrimagnetic"}, "notes_on_the_results": {"notes": ["No mode is imaginary at the wavevectors that were calculated. Between them the interpolation dips to 18i cm⁻¹ in a few modes, which is probably its own error. Calculated directly at q = (1/8, 1/8, −1/8), where it gave 13i, the lowest mode is 30 cm⁻¹. The interpolation dips at q = (1/4, 1/4, 1/8) too, where there is no direct result.", "The zone's boundary is listed only where a wave doubles the cell. The softest mode there has 39% of its kinetic energy on Mo, 31% on F and 30% on Cu.", "The displacements are unsettled and may be far off, and the sums at 50 to 200 K are less sure than the rest, since they rest on the longest waves, which the interpolation makes too soft."]}, "run_times": {"this_property": ["r²SCAN+U single point, 137 runs (spin-polarised): from 23 s (8 atoms, 640 k-points) to 6.7 min (64 atoms, 70 k-points) on 16 vCPUs, summing to 3.3 h.", "PBEsol+U single point, 4 runs (8 atoms, spin-polarised): from 7 s (48 k-points, light settings) to 12 s (90 k-points) on 4 vCPUs (AMD EPYC), summing to 35 s.", "PBEsol+U single point (8 atoms, 392 k-points, spin-polarised): 15 s on 16 vCPUs (AMD EPYC).", "PBEsol+U search for the lowest filling of the orbitals, 2 runs (8 atoms, 3×3×3 k-mesh, spin-polarised, light settings): 5 to 15 s each on 4 vCPUs (AMD EPYC).", "PBEsol+U relaxation (8 atoms, 90 k-points, spin-polarised, 8 steps): 15 s on 16 vCPUs (AMD EPYC).", "PBEsol+U single point with band energies, 3 runs (8 atoms, 392 k-points, spin-polarised): from 11 s (bands at 15 k-points) to 17 s (bands at 264 k-points) on 16 vCPUs (AMD EPYC), summing to 40 s.", "PBEsol+U DFPT permittivity and Born charges with their ground state (8 atoms, 6×6×6 k-mesh, 6×6×6 k-mesh for the field's response in a reduced basis, 640-point k-mesh for the sum of the electric susceptibility, spin-polarised): 2.4 min on 16 vCPUs (AMD EPYC).", "phonopy, phonon spectrum and thermal properties from given force constants (8 atoms): 4 s on 4 vCPUs (AMD EPYC).", "phonopy, phonon density of states from given force constants (8 atoms): 2 s on 4 vCPUs (AMD EPYC).", "phonopy, phonon dispersion from given force constants (8 atoms): 1 s on 4 vCPUs (AMD EPYC).", "Together these used 53 vCPU-hours."]}}